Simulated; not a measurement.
{"formula": "Ca16Fe5Ti11O47", "space_group": "P1", "property": "magnetic ground state among collinear orders", "method": {"name": "r²SCAN+U (U = 2.5 eV on Fe and 1.4 eV on Ti)", "program": "dft", "known_error": "On oxides and halides with a U in our tests, it told rightly whether a magnet has a net moment or is an antiferromagnet in 158 of 184, missed measured ordered moments by 0.3 μB on average, and gave an order to 10 of 11 that really have none. Its competing phases and elements may have used any of our builds. Put on one zero, their energies agreed within 0.13 meV per atom in nine of ten, but about one magnetic run in fifty ended in another state."}, "notes": ["The moments are spins alone, and a site's is that within a sphere whose radius is about 0.4 of its atom's shortest bond.", "A label such as Fe1 counts that element's sites, in the structure's order.", "The polarisation is averaged over about 0.1 eV.", "Moments that are too large can reverse the polarisation's sign, as they do in iron."], "caution": "Some of these results are doubtful; see the notes after them.", "values": {"magnetic_order": "ferrimagnetic", "kind_of_order_is_decided_in_this_method": false, "net_moment_μB_per_formula_unit": 5.0, "magnetisation_T": 0.065, "site_moments_μB": {"Fe1": 3.92, "Fe2": 3.81, "Fe3": 3.39, "Fe4": -3.19, "Fe5": -3.76, "O1": 0.06, "O2": 0.08, "O4": 0.08, "O6": 0.08, "O10": 0.08, "O13": 0.08, "O14": 0.07, "O15": 0.07, "O19": 0.07, "O24": 0.08, "O26": -0.19, "O28": -0.06, "O29": -0.09, "O32": -0.04, "O34": -0.06, "O35": -0.09, "O39": -0.05, "O40": 0.1, "O41": -0.04, "O45": 0.07}, "spin_polarisation_at_fermi_level_percent": 40, "list_of_orders": [{"order": "the ground state's order (spins opposed in none of the Fe4–Fe5 pairs at 5.26 Å, all of the Fe1–Fe4 pairs at 5.31 Å, all of the Fe2–Fe4 pairs at 5.35 Å and none of the Fe2–Fe3 pairs at 5.36 Å)", "energy_meV_per_magnetic_atom": -5.4}, {"order": "spins opposed in none of the Fe4–Fe5 pairs at 5.26 Å, all of the Fe1–Fe4 pairs at 5.31 Å, none of the Fe2–Fe4 pairs at 5.35 Å and all of the Fe2–Fe3 pairs at 5.36 Å", "energy_meV_per_magnetic_atom": -5.4}, {"order": "spins opposed in all of the Fe4–Fe5 pairs at 5.26 Å, all of the Fe1–Fe4 pairs at 5.31 Å, none of the Fe2–Fe4 pairs at 5.35 Å and all of the Fe2–Fe3 pairs at 5.36 Å", "energy_meV_per_magnetic_atom": -5.0}, {"order": "parallel spins", "energy_meV_per_magnetic_atom": 0}]}, "structure": {"cell": {"a": 7.61, "b": 10.754, "c": 10.91, "alpha": 90.45, "beta": 90.08, "gamma": 90.17}, "sites": [["Ca", "1a", 0, 0, 0], ["Ca", "1a", -0.0004, 0.7509, 0.7479], ["Ca", "1a", 0.0056, 0.4883, 0.0022], ["Ca", "1a", 0.0077, 0.4972, 0.4996], ["Ca", "1a", 0.0076, 0.2471, 0.2394], ["Ca", "1a", 0.4848, 0.5094, 0.4583], ["Ca", "1a", 0.4871, 0.5034, 0.9525], ["Ca", "1a", 0.4855, 0.7484, 0.2107], ["Ca", "1a", 0.4923, -0.0022, 0.4554], ["Ca", "1a", 0.4949, 0.7464, 0.7054], ["Ca", "1a", 0.4967, 0.0028, 0.9569], ["Ca", "1a", 0.4959, 0.2409, 0.2057], ["Ca", "1a", 0.5001, 0.2413, 0.7061], ["Ca", "1a", 0.9981, 0.7477, 0.2522], ["Ca", "1a", 0.9981, 0.2539, 0.7487], ["Ca", "1a", 0.9991, 0.9956, 0.4992], ["Fe", "1a", 0.2462, -0.0009, 0.7281], ["Fe", "1a", 0.2466, 0.9978, 0.2274], ["Fe", "1a", 0.2484, 0.4958, 0.2311], ["Fe", "1a", 0.7465, 0.236, 0.4839], ["Fe", "1a", 0.7453, 0.7469, 0.4778], ["Ti", "1a", 0.2417, 0.7529, 0.9787], ["Ti", "1a", 0.2423, 0.7522, 0.4807], ["Ti", "1a", 0.2472, 0.4971, 0.7284], ["Ti", "1a", 0.2526, 0.2452, 0.9746], ["Ti", "1a", 0.2554, 0.2474, 0.4757], ["Ti", "1a", 0.7363, 0.5097, 0.2116], ["Ti", "1a", 0.7444, 0.5035, 0.7265], ["Ti", "1a", 0.747, 0.2502, 0.9776], ["Ti", "1a", 0.7473, 0.754, 0.9755], ["Ti", "1a", 0.7469, 0.9955, 0.7263], ["Ti", "1a", 0.7498, 0.9948, 0.2294], ["O", "1a", 0.2018, 0.8897, 0.8783], ["O", "1a", 0.2055, 0.8471, 0.1251], ["O", "1a", 0.2081, 0.3948, 0.8731], ["O", "1a", 0.2061, 0.8498, 0.6227], ["O", "1a", 0.2081, 0.3531, 0.6207], ["O", "1a", 0.2085, 0.8906, 0.3759], ["O", "1a", 0.2148, 0.3973, 0.3748], ["O", "1a", 0.2133, 0.3577, 0.1287], ["O", "1a", 0.2794, 0.6027, 0.5846], ["O", "1a", 0.2839, 0.1477, 0.3329], ["O", "1a", 0.2837, 0.5953, 0.0913], ["O", "1a", 0.2845, 0.6378, 0.3313], ["O", "1a", 0.2865, 0.1056, 0.0796], ["O", "1a", 0.2849, 0.1068, 0.5773], ["O", "1a", 0.2898, 0.1485, 0.8336], ["O", "1a", 0.2882, 0.6411, 0.8353], ["O", "1a", 0.4962, 0.7846, 0.9898], ["O", "1a", 0.4956, 0.7826, 0.4871], ["O", "1a", 0.4983, 0.9587, 0.7418], ["O", "1a", 0.4969, 0.4565, 0.7362], ["O", "1a", 0.4994, 0.2905, 0.989], ["O", "1a", 0.4978, 0.9643, 0.238], ["O", "1a", 0.5085, 0.2895, 0.4867], ["O", "1a", 0.5173, 0.4466, 0.2547], ["O", "1a", 0.698, 0.6008, 0.0771], ["O", "1a", 0.7013, 0.0946, 0.5832], ["O", "1a", 0.7041, 0.644, 0.8296], ["O", "1a", 0.7014, 0.6417, 0.3314], ["O", "1a", 0.7059, 0.5947, 0.5818], ["O", "1a", 0.7082, 0.1432, 0.8351], ["O", "1a", 0.71, 0.1039, 0.0845], ["O", "1a", 0.71, 0.1566, 0.3349], ["O", "1a", 0.7858, 0.85, 0.1259], ["O", "1a", 0.7857, 0.8489, 0.6283], ["O", "1a", 0.785, 0.9014, 0.3739], ["O", "1a", 0.7907, 0.3529, 0.126], ["O", "1a", 0.7898, 0.8927, 0.8773], ["O", "1a", 0.7894, 0.3917, 0.8697], ["O", "1a", 0.793, 0.3482, 0.6086], ["O", "1a", 0.9811, 0.5251, 0.2392], ["O", "1a", 0.9862, 0.2195, 0.4574], ["O", "1a", 0.9931, 0.7034, 0.9703], ["O", "1a", 0.9955, 0.5336, 0.717], ["O", "1a", 0.9936, 0.7099, 0.468], ["O", "1a", 0.9938, 0.0387, 0.7179], ["O", "1a", 0.9975, 0.0348, 0.217], ["O", "1a", 1, 0.215, 0.9722]], "relaxed_in": "r²SCAN+U (U = 2.5 eV on Fe and 1.4 eV on Ti)", "starting_structure": "a calculated one from the Open Quantum Materials Database"}, "ground_state": {"method": "r²SCAN+U", "program": "dft", "energy_above_hull_meV_per_atom": 28}, "notes_on_the_results": {"notes": ["By their coarse meshes of k-points, the list's energies can be several meV off.", "The magnetic order is undecided, since the lowest states are too close to rank with confidence. One of them has a net moment of 4.3 μB per formula unit, and the values are for another. Spins are parallel out to 5.26 Å, and opposed in all of the Fe1–Fe4 pairs at 5.31 Å and in all of the Fe3–Fe5 pairs at 5.35 Å.", "This is the lowest state found from 45 collinear starts. The list's distances and energies, per Fe, are from rougher runs with fewer k-points, on the structure relaxed from parallel spins. With the full k-points, and relaxed only where that promised a gain, this state lies 5.9 meV per Fe below parallel spins. Relaxing this order promised next to no gain, so its structure is the one to which the parallel start relaxed. The list leaves out further states, from −5.0 up.", "The electrons with a U may settle in several states, and this is the lowest that a search found in this cell.", "The ground state's Fermi level lies about 0.2 eV below a gap of about 0.4 eV, with 1 hole between them for every 79 atoms. It isn't a half-metal: the majority spin has a gap of 0.50 eV, but the Fermi level lies 0.21 eV below it.", "The crystal comes out as a metal with its U, which suits insulators: a U favours moments, and an order of charges or orbitals that would open a gap can be missed."]}}